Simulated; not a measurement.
{"formula": "Cd4SiS6", "space_group": "Cc", "property": "surface energy and band edges", "of": {"face": "(0 0 1)", "terminations": ["half a plane of Cd2S, with S at 2.02 Å beneath it as cut", "half a plane of Cd2S, with S at 0.80 Å beneath it as cut"]}, "method": {"name": "r²SCAN on a slab", "program": "dft"}, "notes": ["The cut leaves half of one plane on each side, and a face that ends in a whole plane can have very different values.", "The slab's two sides differ, so its energy and stress are their means, and any pair of numbers is in the order of the terminations.", "The slab is bare and stoichiometric. A learned potential (PET-OMat) chose its cut.", "The remaining notes are on the crystal's structure and ground state.", "The gap in r²SCAN is typically 20 to 30% too narrow, by our tests."], "caution": "Some of these results are doubtful; see the notes after them.", "structure": {"cell": {"a": 12.432, "b": 7.097, "c": 12.457, "beta": 110.54}, "sites": [["Cd", "4a", 0, 0.0774, 0], ["Cd", "4a", 0.1319, 0.3023, 0.3446], ["Cd", "4a", 0.3167, 0.3879, 0.6926], ["Cd", "4a", 0.3441, 0.1056, 0.0043], ["Si", "4a", 0.0674, 0.23, 0.7549], ["S", "4a", 0.1116, 0.4719, 0.6768], ["S", "4a", 0.1373, 0.0131, 0.2068], ["S", "4a", 0.1405, 0.2703, 0.9354], ["S", "4a", 0.3222, 0.2485, 0.507], ["S", "4a", 0.3863, 0.2617, 0.2031], ["S", "4a", 0.4485, 0.2707, 0.8862]], "relaxed_in": "r²SCAN", "starting_structure": "a measured one from the Crystallography Open Database", "slab": {"atoms": 88, "thickness_A": 23.3, "surface_cell": {"a": 7.16, "b": 12.33, "gamma": 89.4}}}, "values": {"mean_surface_energy_J_per_m2": null, "ionisation_energy_eV": null, "electron_affinity_eV": null}, "ground_state": {"method": "r²SCAN", "program": "dft", "energy_above_hull_meV_per_atom": 0, "magnetic_order": "none"}, "notes_on_the_results": {"notes": ["As cut, the slab has an electric field inside, from a polar cut or from charge that passes between its sides, and it wasn't relaxed. Another termination of this face needn't have one. Such a field tilts a slab's levels, and makes its energy depend on its thickness. So its figures are unreliable, and none is given as a value.", "The cut breaks 9.1 Cd–S (2.54 to 2.64 Å) bonds per nm², besides 1.1 Cd–S (3.31 Å) contacts, for the two new faces together."], "on_the_method": {"known_error": "None applies, since it gives no value."}}, "run_times": {"this_property": ["The learned potential PET-OMat, first guess at the structure, which DFT may not use (22 atoms): 12 s on 4 vCPUs (AMD EPYC).", "The learned potential PET-OMat, screening and relaxations of candidate slabs, 6 runs (at most 128 atoms): from 73 s (1 face) to 5.8 min (14 faces) on 16 vCPUs, summing to 22 min.", "r²SCAN single point, 30 runs: from 15 s (44 atoms, 20 k-points) to 6.5 min (132 atoms, 20 k-points, cell with vacuum) on 16 vCPUs (AMD EPYC), summing to 61 min.", "r²SCAN single point, 6 runs (22 atoms): from 36 s (24 k-points) to 67 s (30 k-points) on 4 vCPUs (Intel Xeon), summing to 5.1 min.", "r²SCAN single point with band energies, 2 runs (22 atoms, bands at 1 k-point): 30 s (15 k-points) and 44 s (24 k-points) on 4 vCPUs (Intel Xeon).", "HSE06 single point (22 atoms, 24 k-points): 34 s on 32 vCPUs (Intel Xeon).", "Together these used 23 vCPU-hours.", "These runs were for 9 cuts of its faces together."]}}